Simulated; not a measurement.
{"formula": "La5Y3Se8", "space_group": "R-3m", "property": "optical response and colour of a metal", "method": {"name": "r²SCAN+rVV10", "program": "dft", "known_error": "In our tests on 21 metals, its reflectance near 633 nm missed the measured one by 4 percentage points in the median, but by 19 to 28 in copper, TiN and AuAl₂, and in an earlier test by 38 in VN."}, "notes": ["The spectrum is that of independent particles, without local fields or spin–orbit coupling. The free electrons' damping isn't calculated, but taken as 0.1 eV. The transitions between bands are smeared by 0.1 eV, and their lifetimes, which would smooth peaks and dips, are left out.", "A reflectance is a flat surface's at normal incidence, and the colour is that of its mirror reflection in daylight. They and ε are means over polarisations. The film is free-standing and has that mean ε, and the sunlight is AM1.5G. The sphere is far smaller than the wavelength, and a value for a range is a mean over photon energy. The dip is the lowest clear local minimum from 390 to 750 nm, and its place is only rough.", "r²SCAN+rVV10 misplaces the f levels of La, so the transitions from or to them are unreliable.", "The lowest plasmon is taken as the first energy at which ε₁ rises through zero with an ε₂ under 2, or under 5 if that zero is sharp. The strongest peak of energy loss can lie far higher. Over 8 eV ε₁ often grazes zero, so the plasmon can be many eV wide, and another zero could have counted. Its energy hasn't been tested against measurement."], "values": {"unscreened_plasma_energy_of_free_electrons_eV": 5.15, "polarisation_of_plasmon_and_onset": "none, as they are those of the mean ε", "lowest_plasmon_eV": 11.58, "interband_onset_eV": null, "reflectance_percent": {"450 nm": 16, "550 nm": 34, "633 nm": 50, "650 nm": 55}, "permittivity_at_633_nm": {"ε1": -2.6, "ε2": 2.9}, "dip_in_reflectance": {"wavelength_nm": 400, "reflectance_percent": 7}, "interband_ε2": {"0.5 eV": 15, "0.75 eV": 5.1, "1 eV": 2.7, "1.25 eV": 2.2, "1.5 eV": 2.2, "2 eV": 2.7, "3 eV": 1.4, "5 eV": 6.4}, "plasmonic_quality_−ε1/ε2_at_633_nm": 0.88, "colour_CIELAB": {"L*": 66, "a*": 3, "b*": 29, "C*": 29}, "sunlight_absorbed_by_an_opaque_piece_percent": 39, "daylight_through_a_10_nm_film_percent": 71, "width_of_hyperbolic_range_eV": 0.0, "absorption_of_a_small_sphere_in_water_um2_per_um3": {"400 to 700 nm": 43, "700 to 1350 nm": 13}, "mean_interband_ε2_from_800_to_2500_nm": 4.2}, "structure": {"cell": {"a": 8.382, "c": 20.805}, "sites": [["La", "3a", 0, 0, 0], ["La", "3b", 0, 0, 0.5], ["La", "9d", 0.5, 0, 0.5], ["Y", "9e", 0.5, 0, 0], ["Se", "6c", 0, 0, 0.2565], ["Se", "18h", 0.1621, 0.8379, 0.5879]], "relaxed_in": "r²SCAN+rVV10", "starting_structure": "a calculated one from the Alexandria database"}, "ground_state": {"method": "r²SCAN+rVV10", "program": "dft", "energy_above_hull_meV_per_atom": 8, "magnetic_order": "none"}, "notes_on_the_results": {"notes": ["The free electrons' plasma energy is 5.15 eV (5.1 across c and 5.2 along c). The mean ε₁ first rises through zero at 2.66 eV, but with an ε₂ of 2.3 that is too damped to count as a plasmon. With such a loss a zero counts only if its width is under a fifth of its energy, and this one's width is 1.24 eV. The lowest zero that is sharp, or has little loss, is the plasmon at 11.58 eV.", "Up to 8 eV, the mean ε₂ of the transitions between bands has local peaks of 3.1 at 2.2 eV and 8.9 at 6.1 eV. It is already over 1 at 0.3 eV, the lowest energy that is looked at, so no onset is given. A clear window, in which it stays under 1 just above the plasmon, is looked for only where the plasmon lies under 5 eV.", "At 633 nm, depending on the polarisation, it reflects 49% across c and 53% along c, a contrast of 3 points by the unrounded values.", "Between 0.5 and 5 eV, a small sphere of it in water absorbs with its most prominent peak at 1.88 eV, where its cross-section for each volume is 71 μm² per μm³ and ε is −3.4 + 2.4i. The sphere's plasmon needs ε₁ near −3.5 and a small ε₂.", "From 7.57 eV to 7.66 eV, ε₁ is negative for one polarisation and positive for another, and that is the widest of several such stretches. But to count as hyperbolic it has to be larger in size than ε₂ in both, and no such range is 0.05 eV wide. Within that stretch it comes nearest at 7.60 eV, where ε is 0.18 + 7.0i across c and −0.21 + 8.1i along c."]}, "run_times": {"this_property": ["r²SCAN+rVV10 single point with independent-particle optics (16 atoms, 196 k-points, 301 bands, k·p interpolation between the k-points): 99 s on 16 vCPUs (AMD EPYC)."]}}